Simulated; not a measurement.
{"formula": "TlPu2F7", "space_group": "Cmmm", "property": "magnetic ground state among collinear orders", "method": {"name": "r²SCAN", "program": "dft", "known_error": "On compounds of Ce, Yb and the actinides in our tests, it told rightly whether a magnet has a net moment or is an antiferromagnet in 29 of 41, and gave moments to 30 of 43 that have no magnetic order."}, "notes": ["The moments are spins alone, and a site's is that within a sphere whose radius is about 0.4 of its atom's shortest bond.", "The values with spin–orbit coupling rest on a further run, with no atom moved and the spins started along c. All the others leave it out. A small change in an actinide's spin doesn't show that the coupling matters little.", "A partly filled 5f shell has several states in r²SCAN, and a calculation can end in one that is up to 0.1 eV per atom above the lowest, with another gap and another ranking of the magnetic orders.", "The moments on plutonium are the spins alone, without the orbital moment, which opposes the spin and is usually as large or larger. The real moments on plutonium, and their order, may be quite different, or they may vanish. With five 5f electrons plutonium's real moment is about 1 μB at most, and with six it is zero, so a larger spin here doesn't mean a larger real moment.", "r²SCAN puts the filled 5f levels of plutonium too high and the empty ones too low, so the real gap may be much wider than r²SCAN's, as it was by 1.5 to 2 eV in our tests of three dioxides.", "The ground state's two gaps alone don't show whether spin–orbit coupling has inverted the bands.", "With spin–orbit coupling a gap in r²SCAN is usually too narrow, unless the bands are inverted, so it needn't be nearer the real one than the gap without."], "caution": "Some of these results are doubtful; see the notes after them.", "values": {"magnetic_order": "antiferromagnetic", "kind_of_order_is_decided_in_this_method": true, "net_moment_μB_per_formula_unit": 0.0, "site_moments_μB": {"Pu": [4.37, -4.37]}, "with_spin_orbit": {"sizes_of_spin_moments_μB": {"Pu": 4.21}}, "without_it_on_the_same_k_points": {"sizes_of_spin_moments_μB": {"Pu": 4.37}}, "list_of_orders": [{"order": "spins opposed in all of the Pu–Pu pairs at 3.92 Å, none at 4.53 Å and none at 4.58 Å", "energy_meV_per_magnetic_atom": -2.5}, {"order": "the ground state's order (spins opposed in all of the Pu–Pu pairs at 3.92 Å, none at 4.53 Å and all at 4.58 Å)", "energy_meV_per_magnetic_atom": -2.4}, {"order": "spins opposed in half of the Pu–Pu pairs at 3.92 Å, all at 4.53 Å and none at 4.58 Å", "energy_meV_per_magnetic_atom": -1.8}, {"order": "spins opposed in half of the Pu–Pu pairs at 3.92 Å, none at 4.53 Å and none at 4.58 Å", "energy_meV_per_magnetic_atom": -1.1}, {"order": "spins opposed in none of the Pu–Pu pairs at 3.92 Å, all at 4.53 Å and all at 4.58 Å", "energy_meV_per_magnetic_atom": -0.5}, {"order": "parallel spins", "energy_meV_per_magnetic_atom": 0}]}, "structure": {"cell": {"a": 7.352, "b": 11.891, "c": 4.532}, "sites": [["Tl", "2a", 0, 0, 0], ["Pu", "4j", 0, 0.3075, 0.5], ["F", "2c", 0.5, 0, 0.5], ["F", "4i", 0, 0.289, 0], ["F", "8q", 0.1873, 0.1441, 0.5]], "relaxed_in": "r²SCAN", "starting_structure": "a calculated one from the Alexandria database"}, "ground_state": {"method": "r²SCAN", "program": "dft", "energy_above_hull_meV_per_atom": 108}, "notes_on_the_results": {"notes": ["By their coarse meshes of k-points, the list's energies can be several meV off.", "Spins are opposed in all of the Pu–Pu pairs at 3.92 Å and in none at 4.53 Å. The spins form alternating (110) layers, 2.4 to 3.8 Å apart. The pairs that F bridges at over 140° are Pu–F–Pu at 4.53 Å (169°), all parallel; and Pu–F–Pu at 4.58 Å (180°), all opposed.", "This is the lowest state found from 12 collinear starts. The list's distances and energies, per Pu, are from rougher runs with fewer k-points, on the structure relaxed from parallel spins. With the two compared states relaxed and with the full k-points, this state lies 2.4 meV per Pu below parallel spins. The order that is lowest in the list has no final run to set against this one, so the pattern of the opposed spins is in doubt. The list leaves out further states, from −1.0 up."]}}